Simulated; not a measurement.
{"what": "The least recoil energy that knocks F off a surface, as in sputtering and in the ion step of plasma atomic layer etching", "surface": "bare Mo(110), then modified (added F: 3 in the cell, or 3.6 per nm²)", "kick": "It's given to the F atom, along the outward normal.", "series": "Other records change the material, its ending, the modifier, its coverage, the kicked atoms or the angle.", "method": "Born–Oppenheimer molecular dynamics in plane-wave PAW DFT, with r²SCAN in VASP, a cutoff of 400 eV and no dipole correction. It has a shifted 2×2 mesh, Gaussian smearing of 0.2 eV, whose free energy it follows, and the PAW files F and Mo.", "search": "The kicked atoms are given one common velocity, and the rest start still, at 0 K. Velocity Verlet moves them on VASP's forces, with no thermostat and a time step that keeps each move under about 0.1 Å. As bonds stretch, the electrons are solved again from spin-polarised starts, and a lower state is taken. A trial near the threshold then goes back to about where that state became the lower. The energy that it still gains is added to the outward motion of the kicked atoms and their ligands. A trial ends once the leading atom has turned back, or has come clear, with whatever it carries, by 2.5 Å more than the covalent radii's sum and at least 4 Å, or by 0.8 Å less once it's over the whole slab and pulled by under 0.2 eV/Å. One that does neither in 1.6 ps or 700 steps, or that nears the slab's next image, counts as not leaving. One that is clear counts as leaving if it has energy to spare. That is its kinetic energy along the normal, less the binding that remains and the numerical drift of the total energy, of which a hot molecule, or one with atoms that weren't kicked, is charged only its rise's share. The binding comes from the slab and the fragment calculated apart, each neutral and as it stands. Kicks are tried until one that takes it off and one that doesn't lie within 6%. That assumes that a stronger kick never does less, which can fail where the atom runs into others or can take them with it. Where that seemed likely, a weaker kick was tried too.", "limits": "This is one site and one direction, and counts only the first flight. What leaves is taken to be neutral, and the electrons stay in their lowest state that was found. Their total spin is free to change, which a real flight may be too quick for, and would then cost more. There are no vibrations, which would spread the threshold, and no spin–orbit coupling, which would lower it for a heavy open-shell atom. It isn't the ion energy at which sputtering begins, since an ion passes on only part of its energy, and that has to be turned outwards.", "check_against_measurements": "Three thresholds in r²SCAN were checked against electron-beam damage. A threshold's largest part is the energy to free an atom, which was checked by 24 elements' cohesive energies, without zero-point or spin–orbit terms. In r²SCAN those are a mean of 0.36 eV (6%) off, and the differences between elements 0.51 eV (25%), of which 94% have the right sign. The three thresholds meet the marks that were set beforehand, but those differences miss theirs, of 20%, so a comparison between elemental solids is rough. Its bonds to other elements weren't checked.", "slab": "Mo₆₀F₃, over 84 Å². The slab was cut from the bulk crystal, with 5 atomic layers. The lowest 2 are held at the bulk's places. The modified layer is the lowest, in r²SCAN+rVV10 in our DFT code, of those that learned potentials proposed after 7,072 trial structures. A plasma leaves a layer that is less ordered, and often thicker. Its lattice is r²SCAN+rVV10's, from our DFT code. Its free atoms were relaxed in r²SCAN in VASP, to a largest force of 0.03 eV/Å.", "threshold_in_r²SCAN": {"eV": 5.55, "between_eV": [5.393, 5.69], "found": "where the spare energy vanishes, by interpolation", "the_F_leaves_just_above_it_as": "F", "ratio_to_the_frozen_removal_energy": 1.02}, "doubts": ["Some of these results are doubtful; see the notes after them."], "the_kicked_atoms": {"about": "In r²SCAN, before the kick. Bonds are judged by distance, up to 1.25 times the covalent radii's sum, but none is counted between a compound's cations, and only one for an H on a non-metal. Bader's charges scatter by about 0.1 e between like atoms.", "kicked_mass_Da": 19.0, "depth_of_the_F_under_the_highest_atom_Å": 0.0, "bonds_to_the_rest_Å": {"F–Mo": [2.14, 2.3, 2.31]}, "Bader_charges_e": {"the_kicked_F": -0.73, "mean_of_the_atoms_that_hold_it": {"Mo": 0.17}}}, "frozen_removal_energy": {"about": "The energy to take the kicked atoms far away with every atom frozen, theirs and the slab's, as single points on the r²SCAN structure. The slab and the free atoms are each neutral, and each the lowest that a few starting spins led to. The other methods start from r²SCAN's electronic states, and only rVV10 has long-range dispersion. Nothing relaxes, so it's more than a desorption energy.", "eV": {"r²SCAN": 5.41, "r²SCAN+rVV10": 5.49, "PBEsol": 5.7, "RPBE": 4.94}, "the_methods": "agree that it costs energy", "spread_eV": 0.76, "spread_%_of_r²SCAN's": 14.1, "moments_in_r²SCAN_μB": {"free F": 1, "the slab that is left": 0.03}}, "trials_in_r²SCAN": [{"kick_eV": 5.393, "outcome": "F comes clear, but would fall back", "after_fs": 64, "steps_calculated": 35, "highest_rise_Å": 2.92, "kinetic_energy_along_the_normal_eV": 0.84, "binding_that_remains_eV": 0.98, "spare_eV": -0.16, "gained_by_changes_of_spin_state_eV": 0.02, "drift_of_the_total_energy_%_of_the_kick": 0.4}, {"kick_eV": 5.69, "outcome": "F leaves", "after_fs": 66, "steps_calculated": 38, "highest_rise_Å": 3.19, "kinetic_energy_along_the_normal_eV": 1.08, "binding_that_remains_eV": 0.9, "spare_eV": 0.15, "gained_by_changes_of_spin_state_eV": 0.02, "drift_of_the_total_energy_%_of_the_kick": 0.4}, {"kick_eV": 7.875, "outcome": "F leaves", "after_fs": 43, "steps_calculated": 36, "highest_rise_Å": 3.04, "kinetic_energy_along_the_normal_eV": 3.28, "binding_that_remains_eV": 0.93, "spare_eV": 2.39, "gained_by_changes_of_spin_state_eV": 0.01, "drift_of_the_total_energy_%_of_the_kick": -0.4}], "the_slowest_flight_that_left": {"about": "In r²SCAN, after the kick of 5.69 eV. The rise, the kinetic energy and the pull are along the normal, for the centre of mass of the kicked atoms with any ligands that hung on them, less any that have broken away. Their moment is that within the PAW spheres, which hold only part of it.", "columns": ["fs", "rise_Å", "kinetic_energy_eV", "the_cell's_potential_energy_eV", "pull_back_eV_per_Å", "moment_μB"], "rows": [[7.26, 0.54, 4.87, 0.82, 2.45, 0.0], [15.44, 1.07, 3.54, 2.13, 2.38, 0.0], [23.42, 1.51, 2.59, 3.05, 1.89, 0.0], [34.85, 2.04, 1.74, 3.87, 1.24, 0.0], [48.52, 2.57, 1.31, 4.31, 0.59, 0.4], [61.16, 3.02, 1.13, 4.49, 0.4, 0.44]], "hardest_pull_eV_per_Å": 2.6, "at_a_rise_of_Å": 0.8, "as_F_comes_clear": {"angle_from_the_normal_deg": 7, "kinetic_energy_of_its_sideways_motion_eV": 0.02, "kinetic_energy_of_the_slab_eV": 0.09, "largest_move_of_an_atom_of_the_slab_Å": 0.14}}, "least_energy_of_a_particle_that_could_give_the_kick": {"about": "By the kinematics of one elastic head-on collision, from the r²SCAN threshold. They hold only for one direct hit from behind the atom, as by an electron that has crossed a thin foil, and aren't thresholds for a plasma's ions.", "an_ion_eV": {"He": 9.65, "Ne": 5.55, "Ar": 6.35, "Kr": 9.2, "Xe": 12.6}, "an_electron_keV": 46.0}, "tests_of_the_method": {"The frozen removal energy in r²SCAN on a shifted 4×4 mesh": {"eV": 5.4, "difference_eV": -0.01, "difference_%": -0.2}}, "structure": {"about": "In Å, with atoms counted from 0.", "cell": [[10.428, 0.0, 0.0], [-3.792, 8.044, 0.0], [0.0, 0.0, 24.3]], "symbols": ["Mo", "Mo", "Mo", "Mo", "Mo", "Mo", "Mo", "Mo", "Mo", "Mo", "Mo", "Mo", "Mo", "Mo", "Mo", "Mo", "Mo", "Mo", "Mo", "Mo", "Mo", "Mo", "Mo", "Mo", "Mo", "Mo", "Mo", "Mo", "Mo", "Mo", "Mo", "Mo", "Mo", "Mo", "Mo", "Mo", "F", "Mo", "Mo", "Mo", "Mo", "Mo", "Mo", "Mo", "Mo", "Mo", "Mo", "Mo", "Mo", "Mo", "Mo", "Mo", "Mo", "Mo", "Mo", "Mo", "Mo", "Mo", "Mo", "Mo", "Mo", "F", "F"], "positions": [[-0.474, 4.692, 2.0], [0.0, 7.373, 2.0], [1.422, 0.67, 2.0], [1.896, 3.352, 2.0], [2.37, 6.033, 2.0], [4.266, 2.011, 2.0], [4.74, 4.692, 2.0], [5.214, 7.373, 2.0], [6.636, 0.67, 2.0], [7.11, 3.352, 2.0], [-2.844, 6.033, 2.0], [-0.948, 2.011, 2.0], [0.948, 5.362, 4.223], [5.214, 0.0, 4.223], [2.844, 1.341, 4.223], [3.318, 4.022, 4.223], [3.792, 6.703, 4.223], [5.688, 2.681, 4.223], [6.162, 5.362, 4.223], [0.0, 0.0, 4.223], [8.058, 1.341, 4.223], [-1.896, 4.022, 4.223], [-1.422, 6.703, 4.223], [0.474, 2.681, 4.223], [2.372, 6.025, 6.45], [6.635, 0.679, 6.447], [4.266, 2.006, 6.451], [4.744, 4.694, 6.44], [3.802, 6.688, 8.652], [8.07, 1.32, 8.699], [5.685, 2.692, 8.686], [6.161, 5.333, 8.694], [5.252, 7.282, 10.851], [-1.026, 2.175, 10.879], [7.173, 3.26, 10.859], [-2.82, 5.968, 10.731], [-0.335, 0.712, 12.278], [7.112, 3.344, 6.449], [11.375, -2.002, 6.447], [9.006, -0.676, 6.451], [9.484, 2.013, 6.44], [8.542, 4.007, 8.652], [12.81, -1.362, 8.699], [10.425, 0.011, 8.686], [10.901, 2.651, 8.694], [9.991, 4.601, 10.851], [3.714, -0.506, 10.879], [11.913, 0.579, 10.859], [1.92, 3.287, 10.731], [8.06, 8.707, 6.449], [12.323, 3.361, 6.447], [9.954, 4.687, 6.451], [10.432, 7.376, 6.44], [9.49, 9.369, 8.652], [13.758, 4.001, 8.699], [11.373, 5.374, 8.686], [11.849, 8.014, 8.694], [10.939, 9.963, 10.851], [4.662, 4.857, 10.879], [12.861, 5.941, 10.859], [2.868, 8.65, 10.731], [5.353, 3.394, 12.278], [4.405, -1.969, 12.278]], "held_atoms": [0, 1, 2, 3, 4, 5, 6, 7, 8, 9, 10, 11, 12, 13, 14, 15, 16, 17, 18, 19, 20, 21, 22, 23], "kicked_atoms": [36], "direction_of_the_kick": [0, 0, 1], "moves_of_over_0.2_Å_by_the_end_of_the_trial_at_5.69_eV": {"F 36": [-0.09, 0.19, 3.19]}}, "notes_on_the_results": {"doubts": ["At 5.393 eV much binding remained where the trajectory stopped, 0.98 eV (18% of the kick). That usually means that the fragment still shares charge with the slab, which r²SCAN exaggerates. Any further loss to the slab is neglected.", "At 5.69 eV much binding remained where the trajectory stopped, 0.90 eV (16% of the kick). That usually means that the fragment still shares charge with the slab, which r²SCAN exaggerates. Any further loss to the slab is neglected."]}, "run_times": ["r²SCAN relaxation in VASP (63 atoms): 749 s on 32 vCPUs (AMD EPYC).", "single point in VASP (r²SCAN), 7 runs (62 to 63 atoms): 220 to 1,090 s each on 32 vCPUs (AMD EPYC, Intel Xeon).", "single points of a free atom or molecule in VASP, in several spin states (r²SCAN) (1 atoms): 45 s on 16 vCPUs (AMD EPYC).", "a leg of a r²SCAN trajectory in VASP, 7 runs (63 atoms): 2,404 to 7,858 s each on 32 vCPUs (AMD EPYC, Intel Xeon).", "single points in VASP (r²SCAN, r²SCAN+rVV10, PBEsol, RPBE), 2 runs (62 to 63 atoms): 235 to 306 s each on 32 vCPUs (AMD EPYC).", "single points of a free atom or molecule in VASP, in several spin states (r²SCAN, r²SCAN+rVV10, PBEsol, RPBE) (1 atoms): 59 s on 16 vCPUs (AMD EPYC).", "r²SCAN single point in VASP, with Bader's charges by critic2 (63 atoms): 665 s on 32 vCPUs (AMD EPYC)."]}